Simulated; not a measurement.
{"formula": "Sc2WIr5B2", "space_group": "P4/mbm", "property": "electric field gradients and quadrupole couplings", "method": {"name": "r²SCAN", "program": "dft", "known_error": "These runs use's own PAW data, which differ from the ground state's."}, "notes": ["The gradients are for atoms at rest. Vzz is the tensor's principal value of largest size. A coupling is the size of eQVzz/h, for the isotope's tabulated quadrupole moment Q (Stone, IAEA, INDC(NDS)-0833, 2021). A site's number counts its element's sites in the structure's order.", "Spin–orbit coupling is left out, which can move the gradients at and beside W and Ir. In our tests it moved some heavy elements' by next to nothing, and Bi's in Bi₂Se₃ by over half.", "We haven't compared a gradient at W with measurement, so the known error doesn't cover it."], "caution": "Some of these results are doubtful; see the notes after them.", "structure": {"cell": {"a": 9.195, "c": 3.266}, "sites": [["Sc", "4g", 0.1763, 0.6763, 0], ["W", "2a", 0, 0, 0], ["Ir", "2c", 0, 0.5, 0.5], ["Ir", "8j", 0.0722, 0.2179, 0.5], ["B", "4g", 0.3812, 0.8812, 0]], "relaxed_in": "r²SCAN", "starting_structure": "a calculated one from the Alexandria database"}, "values": {"sites": {"Sc": {"Vzz_1e21_V_per_m2": 1.19, "asymmetry": 0.16, "isotope": "45Sc", "quadrupole_coupling_size_MHz": 6.33, "highest_NQR_line_MHz": 1.35}, "W": {"Vzz_1e21_V_per_m2": 3.99, "asymmetry": 0.0}, "Ir1": {"Vzz_1e21_V_per_m2": 11.5, "asymmetry": 0.77, "Vzz_axis": "along c", "isotope": "191Ir", "quadrupole_coupling_size_MHz": 228, "highest_NQR_line_MHz": 124}, "Ir2": {"Vzz_1e21_V_per_m2": -12.3, "asymmetry": 0.88, "Vzz_axis": "at right angles to c", "isotope": "191Ir", "quadrupole_coupling_size_MHz": 243, "highest_NQR_line_MHz": 136}, "B": {"Vzz_1e21_V_per_m2": -0.52, "asymmetry": 0.04, "isotope": "11B", "quadrupole_coupling_size_MHz": 0.511, "highest_NQR_line_MHz": 0.256}}}, "ground_state": {"method": "r²SCAN", "program": "dft", "energy_above_hull_meV_per_atom": 70, "magnetic_order": "none"}, "notes_on_the_results": {"notes": ["By Löwdin's projections in the DFT code, Ir1's d orbitals hold 7.86 electrons, and dxy + dx²−y² − (dxz + dyz)/2 − dz² is −0.03, with z along the axis of Vzz; Ir2's d orbitals hold 7.90 electrons, and dxy + dx²−y² − (dxz + dyz)/2 − dz² is +0.21, with z along the axis of Vzz. These counts move charge from anions to cations, so they compare only between sites with like neighbours, and to about 0.03 electron. A positive imbalance makes Vzz more positive, but uneven p orbitals, which aren't counted, often outweigh it.", "The gradient at Ir1 and Ir2 is less sure than the known error says.", "At Sc, W and B, a coarser mesh of k-points may change the gradient by up to a quarter, or by 0.04 × 10²¹ V/m² where it is small.", "Where the asymmetry is near 1, Vzz's sign and axis say little."]}, "run_times": {"this_property": ["r²SCAN single point with electric field gradients (20 atoms, 650 k-points): 3.1 min on 4 vCPUs (Intel Xeon).", "r²SCAN single point with electric field gradients on a coarser k-mesh as a check (20 atoms, 324 k-points): 39 s on 4 vCPUs (Intel Xeon).", "r²SCAN single point (20 atoms, 324 k-points): 26 s on 16 vCPUs (Intel Xeon).", "Together these used 22 vCPU-minutes."]}}